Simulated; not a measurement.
{"material": "amorphous SiO₂/largely crystalline HfO₂ with an oxide layer of 50% La and 50% Lu, at 3.6×10¹⁴ cations/cm²", "family": "thinner and thicker dipole layers between amorphous silica and largely crystalline hafnia", "design": {"dopant": "Lu", "codopant": "La", "share": 50, "cations": 4}, "added_cations_1e14_per_cm2": {"La": 1.81, "Lu": 1.81}, "method": "Learned potentials made this structure. NEP89 quenched the two films, and PET-MAD relaxed them, and then, with every mass set to 25 u, melted the middle of the stack at 5000 K, held it at 3200 K for 4.5 ps, cooled it to 1400 K in 9 ps and then to 100 K, and relaxed it. r²SCAN at 500 eV (PAW, Γ point, dipole correction) then relaxed it for up to 12 steps, towards 0.12 eV/Å. Atoms tagged 0 stayed where the potentials put them, and those tagged 2 moved as one body. The undoped stacks' and crystalline oxides' values were calculated beforehand in the DFT code, with the same PAW files. A threshold shift is the vacuum step of a blank, which is the same stack with a layer of HfO₂, less this stack's. The blank's layer has as many cations as this one. What HSE06 adds to the blank is taken from a blank with eight. No cell was tested for whether bonds still join the silica to the hafnia.", "check_against_measurements": "At this dose the method failed its check. With La, Al and Y, mean shifts from the blank were 0.165 V off, where predicting no shift gives 0.166, though the three came out in the measured order. From the stack with no layer, which wasn't the check's zero, they were 0.05 V off. The measured values were interpolated or scaled from other doses, and the other elements and quantities are unchecked at this one. Measured with La alone, in other stacks: −55 mV for each 10¹⁴/cm² (Suarez-Segovia et al., IEEE Electron Device Letters), and −0.35 V from a cap of unknown dose (Sato et al., VLSI Symposium 2008). No measured shift was compared for Lu.", "limits": "There is no silicon channel, gate metal or fixed charge, and the layer was put at the interface by hand. The potentials have no explicit long-range electrostatics. PET-MAD's energies favour large dipoles more than r²SCAN's do, so it probably exaggerates differences between layers. The slab's free faces can set its gap. The melt's height is fixed by an assumed volume for each oxide, which the added thickness mostly repeats.", "note": "This is one small glass. Its step scatters from glass to glass by 0.6 to 1.2 V, depending on the layer, so only the mean of many is a prediction. A state's shares are as the DFT code divides it among the atoms, and another division would give other shares.", "zero_of_the_shifts": "The blank only adds HfO₂ to HfO₂, which should shift nothing, yet its vacuum step lies 0.21 ± 0.05 V from that of the stack with no layer, for an unknown cause. So the zero of these shifts is unsure by about that much, and those from the blank were mostly more negative than the measured ones.", "threshold_shift_of_all_cells_V": {"mean": -0.319, "standard_error": 0.07, "cells": 128, "mean_from_the_stack_with_no_layer": -0.106}, "r2SCAN": {"vacuum_step_hafnia_less_silica_eV": -1.706, "slab_gap_eV": 3.498, "highest_filled_state_shares": {"Si": 0.0, "O": 0.94, "Hf": 0.05, "Lu": 0.01, "La": 0.0}, "lowest_empty_state_shares": {"Si": 0.0, "O": 0.45, "Hf": 0.54, "Lu": 0.0, "La": 0.0}, "threshold_shift_V": 0.128, "largest_force_left_eV_per_angstrom": 0.078, "dopants": {"La": {"effective_coordination_number": 3.54, "oxygen_bond_angstrom": 2.312, "share_of_its_oxygens_on_Si": 0.44, "share_of_its_oxygens_on_Hf": 0.56}, "Lu": {"effective_coordination_number": 5.83, "oxygen_bond_angstrom": 2.235, "share_of_its_oxygens_on_Si": 0.09, "share_of_its_oxygens_on_Hf": 0.82}}, "Si_O_Si_bridges": 43, "oxygens_on_one_Si": 10, "O_O_bonds": 0}, "structure_from_the_learned_potentials": {"cell_angstrom": [10.5, 10.5, 28.0], "elements": "Si O O O O Si O Si O O O O O O O O Si O O O O Si Si O Si Si Si Si O O O O O O O O O Si O O O Si Si O O O Si O Si Si Si Si O O Si O O O O O O O Si Si O O Si Si O Si O O O O O O O Hf O O O O O O Hf Hf Hf Hf Hf Hf Hf O O Hf Hf Hf Hf Hf Hf Hf Hf Hf Hf O O O O O Hf O O O Hf O O Hf O O O O O O O O O O O O O Hf O O Hf O O O O O Hf O O O O O O O O Lu O La Lu O La O", "tags": "0000011001100101111111111000100010000001101111100111010010010100111111102211121211121211122221211111122122122111212211122212221222112222111221121111111111", "positions_angstrom": [[9.438, 1.567, 7.374], [3.667, 6.087, 7.533], [10.252, 8.343, 5.754], [7.912, 2.169, 7.527], [0.241, 3.894, 8.655], [0.915, 8.178, 11.803], [2.726, 7.568, 15.212], [0.986, 3.529, 7.282], [6.335, 0.138, 7.288], [8.484, 5.309, 13.371], [4.26, 0.15, 11.172], [3.45, 8.221, 9.057], [4.907, 9.695, 5.397], [1.518, 2.36, 10.563], [9.073, 8.654, 8.253], [3.402, 6.258, 11.091], [2.034, 5.634, 11.6], [6.334, 1.618, 11.594], [1.037, 5.351, 10.408], [3.818, 9.661, 13.797], [2.269, 9.049, 11.826], [4.94, 6.73, 11.15], [7.278, 1.371, 12.837], [1.262, 6.741, 12.513], [10.145, 4.949, 9.71], [6.342, 1.71, 7.644], [2.511, 9.424, 8.467], [1.383, 8.343, 5.957], [10.211, 8.809, 12.701], [2.467, 2.821, 7.404], [5.47, 8.047, 7.337], [5.261, 2.635, 6.828], [8.033, 2.825, 12.994], [9.355, 0.16, 6.593], [1.267, 4.969, 6.608], [10.402, 2.577, 6.518], [9.43, 6.233, 8.994], [3.481, 10.419, 5.808], [10.253, 1.352, 8.768], [1.825, 10.432, 9.5], [5.4, 6.667, 9.577], [2.72, 5.62, 6.287], [3.792, 8.784, 15.183], [9.095, 4.358, 10.842], [5.648, 1.683, 9.169], [4.885, 8.264, 11.818], [2.529, 2.721, 11.805], [7.583, 8.795, 6.008], [6.082, 9.27, 6.473], [5.041, 1.512, 10.671], [3.803, 9.44, 12.153], [9.371, 7.761, 9.561], [2.229, 6.995, 5.523], [10.448, 0.453, 11.253], [9.071, 9.065, 6.664], [2.196, 9.582, 5.238], [2.178, 1.888, 13.114], [1.453, 8.596, 7.563], [3.56, 4.339, 5.62], [8.25, 7.937, 10.67], [3.37, 10.364, 7.449], [0.341, 8.064, 10.284], [4.518, 7.212, 8.346], [3.714, 2.834, 6.307], [10.485, 3.642, 12.911], [2.48, 4.294, 12.392], [9.82, 10.394, 12.627], [9.01, 4.072, 12.458], [5.405, 8.397, 15.396], [0.758, 1.044, 9.998], [3.996, 2.675, 11.088], [3.457, 1.497, 5.377], [0.331, 9.867, 20.735], [3.835, 2.093, 20.944], [9.013, 6.063, 18.803], [1.758, 3.512, 18.984], [7.838, 0.616, 16.732], [7.334, 0.621, 22.324], [5.592, 3.598, 19.219], [7.33, 9.867, 20.737], [0.429, 8.886, 17.094], [3.937, 6.461, 17.126], [3.767, 3.691, 17.186], [5.582, 7.028, 22.755], [7.341, 4.713, 18.619], [3.833, 0.619, 22.323], [8.979, 2.195, 17.274], [7.43, 10.212, 18.666], [2.014, 7.518, 17.32], [2.082, 8.458, 21.22], [9.083, 3.211, 21.24], [9.081, 4.585, 22.709], [2.084, 1.771, 22.759], [7.022, 9.84, 15.404], [5.582, 8.458, 21.22], [0.38, 10.224, 18.585], [0.519, 2.4, 14.32], [2.215, 2.398, 17.452], [5.79, 7.311, 17.331], [4.011, 4.944, 18.694], [3.986, 10.049, 18.646], [7.332, 5.878, 22.334], [3.832, 5.878, 22.334], [5.408, 8.546, 18.999], [9.082, 7.027, 22.755], [5.581, 9.832, 22.687], [8.269, 8.591, 14.758], [2.08, 4.585, 22.708], [5.583, 3.21, 21.24], [2.142, 8.729, 19.034], [7.349, 6.094, 16.724], [9.099, 0.828, 18.919], [0.332, 5.877, 22.333], [0.449, 6.227, 16.974], [3.83, 4.618, 20.754], [0.333, 0.621, 22.323], [1.853, 3.138, 15.604], [3.507, 9.458, 16.685], [5.616, 0.606, 18.498], [0.331, 4.619, 20.753], [5.582, 4.586, 22.708], [7.333, 4.62, 20.754], [8.215, 0.076, 12.454], [0.332, 2.096, 20.944], [9.085, 9.83, 22.688], [2.081, 7.027, 22.753], [0.404, 1.391, 17.18], [3.832, 7.341, 20.938], [0.331, 7.341, 20.936], [9.082, 8.457, 21.22], [7.25, 8.756, 17.235], [9.26, 3.533, 18.911], [2.084, 3.21, 21.24], [9.083, 1.77, 22.762], [7.332, 7.341, 20.937], [7.334, 2.096, 20.945], [5.483, 4.632, 14.83], [2.377, 0.772, 18.622], [0.29, 5.12, 18.739], [5.585, 1.77, 22.762], [2.083, 9.832, 22.688], [2.132, 6.046, 18.853], [9.14, 8.81, 19.048], [3.828, 9.866, 20.735], [9.444, 3.089, 15.523], [5.766, 6.008, 18.834], [6.564, 0.898, 14.195], [9.151, 7.56, 17.212], [7.352, 3.427, 17.104], [7.643, 7.447, 12.708], [7.477, 4.391, 15.18], [5.968, 6.003, 12.096], [3.473, 4.936, 15.031], [10.248, 0.614, 13.981]]}, "structure_after_r2SCAN": {"cell_angstrom": [10.5, 10.5, 28.0], "elements": "Si O O O O Si O Si O O O O O O O O Si O O O O Si Si O Si Si Si Si O O O O O O O O O Si O O O Si Si O O O Si O Si Si Si Si O O Si O O O O O O O Si Si O O Si Si O Si O O O O O O O Hf O O O O O O Hf Hf Hf Hf Hf Hf Hf O O Hf Hf Hf Hf Hf Hf Hf Hf Hf Hf O O O O O Hf O O O Hf O O Hf O O O O O O O O O O O O O Hf O O Hf O O O O O Hf O O O O O O O O Lu O La Lu O La O", "tags": "0000011001100101111111111000100010000001101111100111010010010100111111102211121211121211122221211111122122122111212211122212221222112222111221121111111111", "positions_angstrom": [[9.438, 1.567, 7.374], [3.667, 6.087, 7.533], [10.252, 8.343, 5.754], [7.912, 2.169, 7.527], [0.241, 3.894, 8.655], [1.065, 8.192, 11.73], [3.361, 7.679, 14.93], [0.986, 3.529, 7.282], [6.335, 0.138, 7.288], [8.854, 5.312, 13.248], [4.342, 0.154, 10.95], [3.45, 8.221, 9.057], [4.907, 9.695, 5.397], [1.694, 2.337, 10.456], [9.073, 8.654, 8.253], [3.514, 6.268, 11.1], [2.124, 5.633, 11.531], [6.49, 1.428, 11.611], [1.123, 5.384, 10.332], [4.207, 9.826, 13.582], [2.444, 9.029, 11.776], [5.059, 6.727, 11.085], [7.366, 1.434, 12.928], [1.358, 6.744, 12.444], [10.202, 4.976, 9.681], [6.342, 1.71, 7.644], [2.511, 9.424, 8.467], [1.383, 8.343, 5.957], [10.438, 8.903, 12.641], [2.467, 2.821, 7.404], [5.47, 8.047, 7.337], [5.261, 2.635, 6.828], [8.146, 2.871, 12.956], [9.355, 0.16, 6.593], [1.267, 4.969, 6.608], [10.402, 2.577, 6.518], [9.43, 6.233, 8.994], [3.481, 10.419, 5.808], [10.253, 1.352, 8.768], [1.784, 10.39, 9.514], [5.451, 6.62, 9.51], [2.72, 5.62, 6.287], [4.43, 8.899, 14.9], [9.193, 4.305, 10.782], [5.779, 1.745, 9.179], [5.049, 8.28, 11.663], [2.699, 2.712, 11.694], [7.583, 8.795, 6.008], [6.082, 9.27, 6.473], [5.2, 1.509, 10.655], [3.984, 9.467, 11.99], [9.42, 7.77, 9.563], [2.229, 6.995, 5.523], [10.404, 0.627, 11.276], [9.071, 9.065, 6.664], [2.196, 9.582, 5.238], [2.433, 1.809, 12.974], [1.453, 8.596, 7.563], [3.56, 4.339, 5.62], [8.359, 7.953, 10.737], [3.37, 10.364, 7.449], [0.421, 8.065, 10.238], [4.518, 7.212, 8.346], [3.714, 2.834, 6.307], [10.67, 3.41, 12.738], [2.573, 4.274, 12.292], [10.028, 10.462, 12.695], [9.234, 3.998, 12.374], [6.058, 8.525, 14.954], [0.784, 1.074, 9.984], [4.215, 2.713, 11.094], [3.457, 1.497, 5.377], [0.956, 10.106, 20.458], [4.46, 2.332, 20.666], [9.626, 6.285, 18.475], [2.387, 3.734, 18.698], [8.559, 0.746, 16.467], [7.959, 0.859, 22.046], [6.176, 3.828, 18.95], [7.955, 10.105, 20.459], [1.076, 9.09, 16.777], [4.533, 6.627, 16.875], [4.358, 3.888, 16.886], [6.207, 7.266, 22.477], [7.945, 4.951, 18.373], [4.458, 0.858, 22.045], [9.579, 2.39, 17.114], [8.066, 10.4, 18.395], [2.644, 7.711, 17.062], [2.707, 8.697, 20.942], [9.708, 3.45, 20.962], [9.706, 4.824, 22.431], [2.709, 2.009, 22.482], [7.745, 9.978, 15.144], [6.208, 8.696, 20.942], [1.002, 10.4, 18.275], [0.931, 2.426, 14.266], [2.817, 2.635, 17.144], [6.356, 7.497, 17.082], [4.612, 5.13, 18.412], [4.636, 10.266, 18.376], [7.957, 6.116, 22.056], [4.457, 6.116, 22.056], [6.022, 8.753, 18.762], [9.707, 7.265, 22.477], [6.206, 10.07, 22.409], [8.898, 8.472, 14.743], [2.705, 4.824, 22.431], [6.208, 3.448, 20.963], [2.74, 8.964, 18.76], [7.889, 6.228, 16.494], [9.734, 1.041, 18.707], [0.957, 6.115, 22.055], [1.09, 6.424, 16.678], [4.455, 4.856, 20.477], [0.958, 0.859, 22.045], [2.349, 3.393, 15.333], [4.244, 9.481, 16.455], [6.261, 0.812, 18.23], [0.956, 4.857, 20.476], [6.207, 4.824, 22.43], [7.958, 4.858, 20.476], [8.371, 0.066, 12.86], [0.958, 2.334, 20.666], [9.71, 10.069, 22.41], [2.706, 7.265, 22.475], [0.996, 1.576, 16.83], [4.458, 7.58, 20.66], [0.956, 7.579, 20.658], [9.708, 8.695, 20.942], [7.772, 8.964, 16.966], [9.884, 3.763, 18.688], [2.709, 3.448, 20.962], [9.708, 2.008, 22.484], [7.957, 7.579, 20.659], [7.959, 2.334, 20.668], [6.005, 4.881, 14.637], [3.019, 0.968, 18.236], [0.896, 5.362, 18.466], [6.21, 2.009, 22.484], [2.708, 10.071, 22.41], [2.731, 6.289, 18.611], [9.77, 9.026, 18.712], [4.453, 10.104, 20.457], [9.946, 3.332, 15.372], [6.361, 6.235, 18.599], [6.686, 1.076, 14.325], [9.762, 7.763, 16.783], [7.896, 3.524, 16.989], [7.766, 7.36, 12.774], [7.933, 4.452, 15.079], [6.059, 5.99, 12.052], [3.973, 5.14, 14.714], [10.548, 0.649, 14.034]]}, "run_times": ["melt and quench of 2 cells with the learned potential PET-MAD, 64 runs (154 atoms): 2,233 to 4,545 s each on 4 vCPUs (AMD EPYC, Intel Xeon).", "r²SCAN relaxation, 128 runs (154 atoms): 103 to 852 s each on 16 vCPUs (AMD EPYC, Intel Xeon).", "HSE06 single point, 4 runs (154 atoms): 422 to 694 s each on 16 vCPUs (AMD EPYC)."]}